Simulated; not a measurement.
{"formula": "La2Pd2Se", "space_group": "R-3m", "property": "orbital make-up of the electronic states", "method": {"name": "r²SCAN+rVV10, with Löwdin's projections of the states", "program": "our DFT code", "known_error": "In our tests on 61 crystals, our DFT code and VASP agreed within 0.05 eV on a centre and 1 point on a share nine times in ten, but another choice of orbitals often changes a share by 10 to 60% of itself, and typically moves a centre by 0.1 eV, or by 0.3 for an early metal's d and 0.7 for a metal's p."}, "notes": ["Our DFT code projects the states on free atoms' orbitals, made orthogonal by Löwdin's method, and our own script averages over energy, so counts and shares are approximate.", "A shell's centre is the mean energy of the middle 80% of its filled states, over all its element's atoms, and its marks are the means around their 10% and 90% points. Its count includes its share of the bonds, so a formally empty shell has one too.", "Energies are from the Fermi level, and states are counted down to −12 eV, or −17 for La 5d and Se 4p. A shell may have gaps between its marks, so its centre is a mean and needn't be a level. Weight in a distant band can pull a mark far out, and the centre too.", "Densities of states are of both spins, and are converged to about 5%, except beside narrow peaks and in dips. Those at the Fermi level are averaged over about 0.1 eV, so beside a steep edge they take in its tail.", "The rest of the states lies in shells that aren't named, such as most elements' outer s, or in no orbital, as between the atoms. Most metals' empty p shells aren't projected on, so their neighbours' counts and shares take in part of that weight.", "The d shell of La is wide enough to take in part of the neighbours' states, so its weight in the filled states and at the Fermi level can be too high.", "The f shell of La is empty in the free atom, so its count is mixed in from other states, and its weight in the filled states and at the Fermi level depends much on the projection.", "These states are calculated without spin–orbit coupling, which would split Se 4p."], "values": {"filled_shells": {"La 5d": {"electrons_per_atom": 1.9, "centre_eV": -2.85, "lower_mark_eV": -5.6, "upper_mark_eV": -0.4}, "La 4f": {"electrons_per_atom": 0.2, "centre_eV": -2.54, "lower_mark_eV": -4.0, "upper_mark_eV": -0.5}, "Pd 4d": {"electrons_per_atom": 9.3, "centre_eV": -3.19, "lower_mark_eV": -4.3, "upper_mark_eV": -1.7}, "Se 4p": {"electrons_per_atom": 4.6, "centre_eV": -3.77, "lower_mark_eV": -4.5, "upper_mark_eV": -2.6}}, "states_at_the_fermi_level_per_eV_per_atom": 0.12, "mean_states_per_eV_per_atom_in_ranges_from_the_fermi_level": {"−1.5 to 0 eV": 0.42, "−0.3 to 0 eV": 0.21, "0 to 0.3 eV": 0.19, "0 to 1.5 eV": 0.84}, "shares_at_the_fermi_level_percent": {"La 5d": 59, "Pd 4d": 14, "La 4f": 6, "Se 4p": 5, "the rest": 15}, "states_at_the_fermi_level_per_eV_per_atom_of_its_element": {"La 5d": 0.17, "La 4f": 0.017, "Pd 4d": 0.041, "Se 4p": 0.031}}, "structure": {"cell": {"a": 4.331, "c": 23.76}, "sites": [["La", "6c", 0, 0, 0.4157], ["Pd", "6c", 0, 0, 0.1854], ["Se", "3a", 0, 0, 0]], "relaxed_in": "r²SCAN+rVV10", "starting_structure": "a calculated one from the Alexandria database"}, "ground_state": {"method": "r²SCAN+rVV10", "program": "our DFT code", "energy_above_hull_meV_per_atom": 77, "magnetic_order": "none"}, "notes_on_the_results": {"notes": ["Within 1.5 eV of the Fermi level the density of states, per eV and atom and averaged over about 0.1 eV, is highest (1.73) at +1.15 eV. It stays above half of that from +0.78 to +1.38 eV. Within 1.5 eV of the Fermi level it is lowest (0.10) at −0.05 eV."]}, "run_times": {"this_property": ["Our DFT code, r²SCAN+rVV10 single point with density of states (5 atoms, 10×10×10 k-mesh, 18×18×18 k-mesh for the density of states): 21 s on 16 vCPUs (AMD EPYC)."]}}